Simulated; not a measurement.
{"material": "amorphous Hf₀.₆La₀.₄O₁.₅₄N₀.₁₇ on GaN", "family": "amorphous insulators on GaN and silicon carbide", "design": {"channel": "GaN", "host": "Hf", "guest": "La", "share": 0.4, "nitrogen": 0.1}, "what": "one periodic stack of amorphous Hf₀.₆La₀.₄O₁.₅₄N₀.₁₇ and GaN(0001), with two interfaces", "formula": "Ga120Hf22La15H18N127O65", "method": "Quenched from the melt with the learned potential PET-MAD, and partly relaxed in r²SCAN with the channel's inner planes held. The barriers use this stack's line-up, HSE06 edges for the channel, and dielectric-dependent PBE0 edges for the vibrating glass. The channel is two mirrored halves, whose backs are capped with hydrogen and face each other across a gap.", "check_against_measurements": {"summary": "Barriers for holes were compared with 18 photoemission values from three groups, mostly of simple oxides on GaN. A change of insulator within one group's values was 0.63 eV off, against 1.03 eV for predicting no change, but among the metal oxides alone it was hardly better than predicting no change. Barriers for electrons failed the same check (1.6 eV off, no better than no change), and oxynitrides, the interface's own dipole and the other properties are unchecked.", "properties": {"barrier for holes": {"bar": "missed, with an error in a change of 0.63 eV, where 0.5 was allowed and predicting no change gives 1.03", "least_change_taken_as_resolved": "0.65 eV"}}, "failed": {"barrier for electrons": "an error in a change of 1.63 eV, against a bar of 0.50 and 1.60 for predicting no change"}}, "known_limit": "Against 12 measured cases on GaN and SiC, ten of this method's conduction edges were within about 0.8 eV, as often high as low. MgO's was about 3 eV too low, and that of an oxide of Al and Ti 1.5 eV too high. So a change in the barrier for electrons between insulators was no better than predicting none.", "caveats": ["By our own rule, a cell is partly crystallised if its cations' strongest Bragg peak is over half a perfect crystal's. Glassy ones have 0.15 to 0.4 of it, and some lie between.", "The hybrid's gaps of these glasses can miss those of real films by about 2 eV either way. Silica's is 9.9 eV against a measured 8.9 (Afanas'ev and Stesmans, 2000), and MgO's barriers on GaN are 2.3 eV for holes and 0.1 for electrons, against a measured 1.2 and 2.8 (Supardan and colleagues, 2019)."], "against_photoemission": "This very pair wasn't compared. In the check's HfO₂ on GaN, the barrier for holes is 0.31 eV above the median of 2 series of measurements (whose values span 1.3 eV). Nitrogen moves the valence edge, and this design may miss by another amount.", "quench_ps": 13.8, "partly_crystallised": false, "strongest_bragg_peak_of_the_cations": 0.234, "barriers_ev": {"electrons": 1.414, "holes": 0.273}, "r2scan_gap_at_one_k_point_ev": 2.232, "largest_force_left_ev_angstrom": 0.154, "structure_from_learned_potential": {"lattice_angstrom": [[9.567, 5.524, 0.0], [-9.567, 5.524, 0.0], [0.0, 0.0, 45.691]], "sites_fractional": [["Ga", 0.9902, 0.4902, 0.6156], ["Ga", 0.163, 0.8287, 0.6135], ["Ga", 0.004, 0.9971, 0.616], ["Ga", 0.1659, 0.3335, 0.6134], ["Ga", 0.3272, 0.6607, 0.6153], ["Ga", 0.3315, 0.1635, 0.6129], ["Ga", 0.4962, 0.4979, 0.6155], ["Ga", 0.6617, 0.8312, 0.614], ["Ga", 0.4975, 0.9988, 0.613], ["Ga", 0.6609, 0.3369, 0.6128], ["Ga", 0.8285, 0.6617, 0.6143], ["Ga", 0.8373, 0.1622, 0.6122], ["N", 0.1606, 0.6594, 0.6014], ["N", 0.3299, 0.9955, 0.5992], ["N", 0.1642, 0.1647, 0.6002], ["N", 0.3325, 0.4994, 0.6005], ["N", 0.4934, 0.8283, 0.6], ["N", 0.4939, 0.3325, 0.5995], ["N", 0.6622, 0.663, 0.6005], ["N", 0.8344, 0.9938, 0.5999], ["N", 0.6686, 0.1692, 0.601], ["N", 0.8302, 0.499, 0.5997], ["N", 0.9958, 0.8289, 0.6005], ["N", 0.9998, 0.332, 0.5993], ["Ga", 0.166, 0.6653, 0.5579], ["Ga", 0.3328, 0.9992, 0.5569], ["Ga", 0.1658, 0.1661, 0.5574], ["Ga", 0.3338, 0.5004, 0.5575], ["Ga", 0.4989, 0.8322, 0.5574], ["Ga", 0.4991, 0.3337, 0.557], ["Ga", 0.6659, 0.6658, 0.5576], ["Ga", 0.8339, 0.9987, 0.5573], ["Ga", 0.6671, 0.1672, 0.5574], ["Ga", 0.8337, 0.5005, 0.5572], ["Ga", 0.9992, 0.833, 0.5575], ["Ga", 0.0004, 0.3339, 0.557], ["N", 0.0, 0.5, 0.5432], ["N", 0.1667, 0.8333, 0.5432], ["N", 0.0, 0.0, 0.5432], ["N", 0.1667, 0.3333, 0.5432], ["N", 0.3333, 0.6667, 0.5432], ["N", 0.3333, 0.1667, 0.5432], ["N", 0.5, 0.5, 0.5432], ["N", 0.6667, 0.8333, 0.5432], ["N", 0.5, 0.0, 0.5432], ["N", 0.6667, 0.3333, 0.5432], ["N", 0.8333, 0.6667, 0.5432], ["N", 0.8333, 0.1667, 0.5432], ["Ga", 0.0, 0.5, 0.5004], ["Ga", 0.1667, 0.8333, 0.5004], ["Ga", 0.0, 0.0, 0.5004], ["Ga", 0.1667, 0.3333, 0.5004], ["Ga", 0.3333, 0.6667, 0.5004], ["Ga", 0.3333, 0.1667, 0.5004], ["Ga", 0.5, 0.5, 0.5004], ["Ga", 0.6667, 0.8333, 0.5004], ["Ga", 0.5, 0.0, 0.5004], ["Ga", 0.6667, 0.3333, 0.5004], ["Ga", 0.8333, 0.6667, 0.5004], ["Ga", 0.8333, 0.1667, 0.5004], ["N", 0.1667, 0.6667, 0.4864], ["N", 0.3333, 1.0, 0.4864], ["N", 0.1667, 0.1667, 0.4864], ["N", 0.3333, 0.5, 0.4864], ["N", 0.5, 0.8333, 0.4864], ["N", 0.5, 0.3333, 0.4864], ["N", 0.6667, 0.6667, 0.4864], ["N", 0.8333, 1.0, 0.4864], ["N", 0.6667, 0.1667, 0.4864], ["N", 0.8333, 0.5, 0.4864], ["N", 0.0, 0.8333, 0.4864], ["N", 1.0, 0.3333, 0.4864], ["Ga", 0.1667, 0.6667, 0.4435], ["Ga", 0.3333, 1.0, 0.4435], ["Ga", 0.1667, 0.1667, 0.4435], ["Ga", 0.3333, 0.5, 0.4435], ["Ga", 0.5, 0.8333, 0.4435], ["Ga", 0.5, 0.3333, 0.4435], ["Ga", 0.6667, 0.6667, 0.4435], ["Ga", 0.8333, 1.0, 0.4435], ["Ga", 0.6667, 0.1667, 0.4435], ["Ga", 0.8333, 0.5, 0.4435], ["Ga", 0.0, 0.8333, 0.4435], ["Ga", 1.0, 0.3333, 0.4435], ["N", 0.0, 0.5, 0.4295], ["N", 0.1667, 0.8333, 0.4295], ["N", 0.0, 0.0, 0.4295], ["N", 0.1667, 0.3333, 0.4295], ["N", 0.3333, 0.6667, 0.4295], ["N", 0.3333, 0.1667, 0.4295], ["N", 0.5, 0.5, 0.4295], ["N", 0.6667, 0.8333, 0.4295], ["N", 0.5, 0.0, 0.4295], ["N", 0.6667, 0.3333, 0.4295], ["N", 0.8333, 0.6667, 0.4295], ["N", 0.8333, 0.1667, 0.4295], ["Ga", 0.0, 0.5, 0.3867], ["Ga", 0.1667, 0.8333, 0.3867], ["Ga", 0.0, 0.0, 0.3867], ["Ga", 0.1667, 0.3333, 0.3867], ["Ga", 0.3333, 0.6667, 0.3867], ["Ga", 0.3333, 0.1667, 0.3867], ["Ga", 0.5, 0.5, 0.3867], ["Ga", 0.6667, 0.8333, 0.3867], ["Ga", 0.5, 0.0, 0.3867], ["Ga", 0.6667, 0.3333, 0.3867], ["Ga", 0.8333, 0.6667, 0.3867], ["Ga", 0.8333, 0.1667, 0.3867], ["N", 0.1667, 0.6667, 0.3727], ["N", 0.3333, 1.0, 0.3727], ["N", 0.1667, 0.1667, 0.3727], ["N", 0.3333, 0.5, 0.3727], ["N", 0.5, 0.8333, 0.3727], ["N", 0.5, 0.3333, 0.3727], ["N", 0.6667, 0.6667, 0.3727], ["N", 0.8333, 1.0, 0.3727], ["N", 0.6667, 0.1667, 0.3727], ["N", 0.8333, 0.5, 0.3727], ["N", 0.0, 0.8333, 0.3727], ["N", 1.0, 0.3333, 0.3727], ["H", 0.3333, 1.0, 0.3504], ["H", 0.1667, 0.1667, 0.3504], ["H", 0.3333, 0.5, 0.3504], ["H", 0.5, 0.8333, 0.3504], ["H", 0.6667, 0.6667, 0.3504], ["H", 0.6667, 0.1667, 0.3504], ["H", 0.8333, 0.5, 0.3504], ["H", 0.0, 0.8333, 0.3504], ["H", 1.0, 0.3333, 0.3504], ["Ga", 0.0007, 0.4962, 0.0017], ["Ga", 0.1702, 0.8431, 0.0015], ["Ga", 0.0028, 0.0011, 0.9985], ["Ga", 0.1687, 0.3299, 0.9977], ["Ga", 0.3397, 0.6734, 0.9993], ["Ga", 0.3454, 0.1677, 0.0012], ["Ga", 0.505, 0.5031, 0.0073], ["Ga", 0.6695, 0.8365, 0.0006], ["Ga", 0.5077, 0.0046, 0.0033], ["Ga", 0.6753, 0.34, 0.9997], ["Ga", 0.8429, 0.6687, 0.9973], ["Ga", 0.8355, 0.1658, 0.9994], ["N", 0.171, 0.6697, 0.0127], ["N", 0.3393, 0.001, 0.0158], ["N", 0.1743, 0.1671, 0.0131], ["N", 0.3357, 0.5033, 0.0122], ["N", 0.5022, 0.8333, 0.015], ["N", 0.5075, 0.3381, 0.015], ["N", 0.6739, 0.6694, 0.0133], ["N", 0.8365, 0.0001, 0.0141], ["N", 0.6735, 0.1737, 0.0149], ["N", 0.839, 0.5045, 0.0143], ["N", 0.0008, 0.8354, 0.0143], ["N", 0.0056, 0.3325, 0.0141], ["Ga", 0.1672, 0.6673, 0.0565], ["Ga", 0.3337, 0.9997, 0.0579], ["Ga", 0.1669, 0.1662, 0.0561], ["Ga", 0.3313, 0.4999, 0.057], ["Ga", 0.5002, 0.833, 0.0574], ["Ga", 0.5011, 0.3322, 0.058], ["Ga", 0.6702, 0.6691, 0.0572], ["Ga", 0.8346, 0.0008, 0.0566], ["Ga", 0.6687, 0.1684, 0.0572], ["Ga", 0.8338, 0.5011, 0.0568], ["Ga", 0.9995, 0.8338, 0.0566], ["Ga", 0.0003, 0.3326, 0.0566], ["N", 0.0, 0.5, 0.0708], ["N", 0.1667, 0.8333, 0.0708], ["N", 0.0, 0.0, 0.0708], ["N", 0.1667, 0.3333, 0.0708], ["N", 0.3333, 0.6667, 0.0708], ["N", 0.3333, 0.1667, 0.0708], ["N", 0.5, 0.5, 0.0708], ["N", 0.6667, 0.8333, 0.0708], ["N", 0.5, 0.0, 0.0708], ["N", 0.6667, 0.3333, 0.0708], ["N", 0.8333, 0.6667, 0.0708], ["N", 0.8333, 0.1667, 0.0708], ["Ga", 0.0, 0.5, 0.1137], ["Ga", 0.1667, 0.8333, 0.1137], ["Ga", 0.0, 0.0, 0.1137], ["Ga", 0.1667, 0.3333, 0.1137], ["Ga", 0.3333, 0.6667, 0.1137], ["Ga", 0.3333, 0.1667, 0.1137], ["Ga", 0.5, 0.5, 0.1137], ["Ga", 0.6667, 0.8333, 0.1137], ["Ga", 0.5, 0.0, 0.1137], ["Ga", 0.6667, 0.3333, 0.1137], ["Ga", 0.8333, 0.6667, 0.1137], ["Ga", 0.8333, 0.1667, 0.1137], ["N", 0.1667, 0.6667, 0.1277], ["N", 0.3333, 1.0, 0.1277], ["N", 0.1667, 0.1667, 0.1277], ["N", 0.3333, 0.5, 0.1277], ["N", 0.5, 0.8333, 0.1277], ["N", 0.5, 0.3333, 0.1277], ["N", 0.6667, 0.6667, 0.1277], ["N", 0.8333, 1.0, 0.1277], ["N", 0.6667, 0.1667, 0.1277], ["N", 0.8333, 0.5, 0.1277], ["N", 0.0, 0.8333, 0.1277], ["N", 1.0, 0.3333, 0.1277], ["Ga", 0.1667, 0.6667, 0.1705], ["Ga", 0.3333, 1.0, 0.1705], ["Ga", 0.1667, 0.1667, 0.1705], ["Ga", 0.3333, 0.5, 0.1705], ["Ga", 0.5, 0.8333, 0.1705], ["Ga", 0.5, 0.3333, 0.1705], ["Ga", 0.6667, 0.6667, 0.1705], ["Ga", 0.8333, 1.0, 0.1705], ["Ga", 0.6667, 0.1667, 0.1705], ["Ga", 0.8333, 0.5, 0.1705], ["Ga", 0.0, 0.8333, 0.1705], ["Ga", 1.0, 0.3333, 0.1705], ["N", 0.0, 0.5, 0.1845], ["N", 0.1667, 0.8333, 0.1845], ["N", 0.0, 0.0, 0.1845], ["N", 0.1667, 0.3333, 0.1845], ["N", 0.3333, 0.6667, 0.1845], ["N", 0.3333, 0.1667, 0.1845], ["N", 0.5, 0.5, 0.1845], ["N", 0.6667, 0.8333, 0.1845], ["N", 0.5, 0.0, 0.1845], ["N", 0.6667, 0.3333, 0.1845], ["N", 0.8333, 0.6667, 0.1845], ["N", 0.8333, 0.1667, 0.1845], ["Ga", 0.0, 0.5, 0.2274], ["Ga", 0.1667, 0.8333, 0.2274], ["Ga", 0.0, 0.0, 0.2274], ["Ga", 0.1667, 0.3333, 0.2274], ["Ga", 0.3333, 0.6667, 0.2274], ["Ga", 0.3333, 0.1667, 0.2274], ["Ga", 0.5, 0.5, 0.2274], ["Ga", 0.6667, 0.8333, 0.2274], ["Ga", 0.5, 0.0, 0.2274], ["Ga", 0.6667, 0.3333, 0.2274], ["Ga", 0.8333, 0.6667, 0.2274], ["Ga", 0.8333, 0.1667, 0.2274], ["N", 0.1667, 0.6667, 0.2414], ["N", 0.3333, 1.0, 0.2414], ["N", 0.1667, 0.1667, 0.2414], ["N", 0.3333, 0.5, 0.2414], ["N", 0.5, 0.8333, 0.2414], ["N", 0.5, 0.3333, 0.2414], ["N", 0.6667, 0.6667, 0.2414], ["N", 0.8333, 1.0, 0.2414], ["N", 0.6667, 0.1667, 0.2414], ["N", 0.8333, 0.5, 0.2414], ["N", 0.0, 0.8333, 0.2414], ["N", 1.0, 0.3333, 0.2414], ["H", 0.3333, 1.0, 0.2637], ["H", 0.1667, 0.1667, 0.2637], ["H", 0.3333, 0.5, 0.2637], ["H", 0.5, 0.8333, 0.2637], ["H", 0.6667, 0.6667, 0.2637], ["H", 0.6667, 0.1667, 0.2637], ["H", 0.8333, 0.5, 0.2637], ["H", 0.0, 0.8333, 0.2637], ["H", 1.0, 0.3333, 0.2637], ["Hf", 0.4393, 0.989, 0.7305], ["O", 0.4644, 0.6764, 0.7082], ["O", 0.4486, 0.5819, 0.7788], ["La", 0.7306, 0.0477, 0.872], ["O", 0.5894, 0.1451, 0.8522], ["Hf", 0.7603, 0.0392, 0.7338], ["O", 0.38, 0.646, 0.8608], ["O", 0.1696, 0.8515, 0.9611], ["O", 0.0681, 0.462, 0.7641], ["Hf", 0.2241, 0.9948, 0.6789], ["O", 0.5536, 0.5724, 0.832], ["O", 0.1928, 0.0458, 0.8774], ["La", 0.4719, 0.4763, 0.8806], ["O", 0.3173, 0.9198, 0.8476], ["O", 0.7409, 0.4139, 0.709], ["O", 0.7799, 0.1854, 0.8131], ["O", 0.3052, 0.8611, 0.6994], ["O", 0.9366, 0.0924, 0.8356], ["O", 0.9569, 0.4073, 0.8508], ["O", 0.2503, 0.6453, 0.8095], ["O", 0.4307, 0.2724, 0.8513], ["La", 0.0972, 0.624, 0.6871], ["O", 0.9574, 0.4644, 0.6551], ["O", 0.6437, 0.8239, 0.9608], ["Hf", 0.0874, 0.3226, 0.7379], ["O", 0.3911, 0.1667, 0.9627], ["O", 0.6275, 0.1065, 0.758], ["O", 0.8498, 0.6707, 0.9573], ["O", 0.6739, 0.3807, 0.8056], ["O", 0.1806, 0.491, 0.7106], ["Hf", 0.1247, 0.1841, 0.8628], ["La", 0.8142, 0.8346, 0.9299], ["Hf", 0.1467, 0.6865, 0.7756], ["N", 0.4652, 0.992, 0.9075], ["Hf", 0.4557, 0.6805, 0.8193], ["O", 0.0058, 0.0002, 0.9584], ["La", 0.5161, 0.0328, 0.8024], ["O", 0.1722, 0.3386, 0.6543], ["O", 0.9393, 0.9194, 0.7901], ["Hf", 0.1518, 0.6833, 0.945], ["N", 0.0204, 0.9933, 0.6595], ["Hf", 0.5622, 0.6346, 0.7421], ["O", 0.2321, 0.3135, 0.8959], ["Hf", 0.8142, 0.006, 0.8005], ["O", 0.3749, 0.1595, 0.7715], ["O", 0.1527, 0.8247, 0.6542], ["Hf", 0.8141, 0.8339, 0.6736], ["O", 0.0104, 0.5018, 0.9608], ["Hf", 0.0213, 0.168, 0.677], ["N", 0.5973, 0.9895, 0.7072], ["Hf", 0.415, 0.103, 0.8758], ["O", 0.5127, 0.0016, 0.6529], ["La", 0.1695, 0.6393, 0.8592], ["O", 0.9904, 0.7529, 0.8521], ["N", 0.6158, 0.8851, 0.8187], ["O", 0.7055, 0.8617, 0.7564], ["O", 0.7437, 0.2554, 0.9087], ["Hf", 0.1466, 0.922, 0.8383], ["Hf", 0.3375, 0.2462, 0.7308], ["La", 0.7971, 0.5042, 0.9173], ["Hf", 0.75, 0.3355, 0.8411], ["O", 0.4861, 0.4916, 0.6571], ["O", 0.35, 0.8535, 0.7637], ["Hf", 0.1567, 0.0505, 0.7781], ["La", 0.796, 0.6412, 0.8213], ["O", 0.6831, 0.3518, 0.9597], ["O", 0.643, 0.3558, 0.6531], ["O", 0.8446, 0.1643, 0.9601], ["O", 0.079, 0.6307, 0.9058], ["O", 0.2172, 0.3554, 0.836], ["La", 0.0371, 0.3462, 0.8097], ["O", 0.731, 0.6887, 0.7073], ["N", 0.1927, 0.2603, 0.7064], ["O", 0.8055, 0.6562, 0.6561], ["O", 0.7423, 0.4835, 0.863], ["N", 0.6543, 0.8335, 0.6553], ["O", 0.3215, 0.6477, 0.6577], ["O", 0.5411, 0.0151, 0.9635], ["La", 0.4131, 0.3498, 0.8072], ["O", 0.4001, 0.1291, 0.7091], ["La", 0.9087, 0.8055, 0.7425], ["O", 0.2076, 0.2633, 0.7661], ["Hf", 0.3314, 0.4766, 0.6859], ["O", 0.9579, 0.1153, 0.8931], ["O", 0.6646, 0.6039, 0.9091], ["La", 0.8017, 0.4351, 0.759], ["O", 0.7223, 0.6048, 0.7647], ["O", 0.9607, 0.5848, 0.7983], ["O", 0.8658, 0.1606, 0.6525], ["O", 0.9134, 0.2308, 0.7118], ["Hf", 0.6479, 0.4941, 0.6832], ["Hf", 0.491, 0.8346, 0.6761], ["O", 0.648, 0.8743, 0.9043], ["La", 0.9847, 0.2971, 0.928], ["O", 0.34, 0.7032, 0.9555], ["Hf", 0.5609, 0.1752, 0.9359], ["O", 0.1755, 0.3195, 0.9579], ["O", 0.4672, 0.2494, 0.9082], ["O", 0.1565, 0.8738, 0.7945], ["O", 0.9191, 0.1531, 0.7669], ["N", 0.4802, 0.4433, 0.7178], ["O", 0.876, 0.9782, 0.7075], ["Hf", 0.5128, 0.8682, 0.9342], ["O", 0.1823, 0.1084, 0.8214], ["La", 0.7181, 0.2218, 0.6762], ["La", 0.2155, 0.151, 0.9339], ["O", 0.0222, 0.667, 0.7398], ["O", 0.1423, 0.004, 0.7351], ["O", 0.3283, 0.1384, 0.6524]]}, "structure_after_r2scan": {"lattice_angstrom": [[9.567, 5.524, 0.0], [-9.567, 5.524, 0.0], [0.0, 0.0, 45.691]], "sites_fractional": [["Ga", 0.9896, 0.4915, 0.6153], ["Ga", 0.1606, 0.8284, 0.6133], ["Ga", 0.0016, 0.9968, 0.6159], ["Ga", 0.1637, 0.3326, 0.6135], ["Ga", 0.3246, 0.6603, 0.6152], ["Ga", 0.3293, 0.163, 0.6125], ["Ga", 0.4935, 0.4976, 0.6154], ["Ga", 0.659, 0.8307, 0.6138], ["Ga", 0.495, 0.9981, 0.6127], ["Ga", 0.6591, 0.3372, 0.6126], ["Ga", 0.8266, 0.6617, 0.6144], ["Ga", 0.8347, 0.1625, 0.612], ["N", 0.1592, 0.66, 0.6009], ["N", 0.3277, 0.9951, 0.599], ["N", 0.1623, 0.1644, 0.6], ["N", 0.3301, 0.499, 0.6004], ["N", 0.4913, 0.828, 0.5998], ["N", 0.4919, 0.3325, 0.5993], ["N", 0.6603, 0.6624, 0.6004], ["N", 0.8322, 0.9942, 0.5999], ["N", 0.6662, 0.169, 0.6009], ["N", 0.8287, 0.4992, 0.5996], ["N", 0.9936, 0.8286, 0.6003], ["N", 0.9981, 0.3321, 0.5993], ["Ga", 0.1659, 0.6655, 0.5579], ["Ga", 0.3325, 0.9991, 0.5568], ["Ga", 0.1655, 0.1661, 0.5574], ["Ga", 0.3335, 0.5003, 0.5576], ["Ga", 0.4986, 0.832, 0.5573], ["Ga", 0.4987, 0.3338, 0.557], ["Ga", 0.6658, 0.6658, 0.5577], ["Ga", 0.8338, 0.9987, 0.5574], ["Ga", 0.6669, 0.1673, 0.5575], ["Ga", 0.8336, 0.5007, 0.5572], ["Ga", 0.9987, 0.8329, 0.5576], ["Ga", 0.0003, 0.334, 0.5571], ["N", 0.0, 0.5, 0.5432], ["N", 0.1667, 0.8333, 0.5432], ["N", 0.0, 0.0, 0.5432], ["N", 0.1667, 0.3333, 0.5432], ["N", 0.3333, 0.6667, 0.5432], ["N", 0.3333, 0.1667, 0.5432], ["N", 0.5, 0.5, 0.5432], ["N", 0.6667, 0.8333, 0.5432], ["N", 0.5, 0.0, 0.5432], ["N", 0.6667, 0.3333, 0.5432], ["N", 0.8333, 0.6667, 0.5432], ["N", 0.8333, 0.1667, 0.5432], ["Ga", 0.0, 0.5, 0.5004], ["Ga", 0.1667, 0.8333, 0.5004], ["Ga", 0.0, 0.0, 0.5004], ["Ga", 0.1667, 0.3333, 0.5004], ["Ga", 0.3333, 0.6667, 0.5004], ["Ga", 0.3333, 0.1667, 0.5004], ["Ga", 0.5, 0.5, 0.5004], ["Ga", 0.6667, 0.8333, 0.5004], ["Ga", 0.5, 0.0, 0.5004], ["Ga", 0.6667, 0.3333, 0.5004], ["Ga", 0.8333, 0.6667, 0.5004], ["Ga", 0.8333, 0.1667, 0.5004], ["N", 0.1667, 0.6667, 0.4864], ["N", 0.3333, 1.0, 0.4864], ["N", 0.1667, 0.1667, 0.4864], ["N", 0.3333, 0.5, 0.4864], ["N", 0.5, 0.8333, 0.4864], ["N", 0.5, 0.3333, 0.4864], ["N", 0.6667, 0.6667, 0.4864], ["N", 0.8333, 1.0, 0.4864], ["N", 0.6667, 0.1667, 0.4864], ["N", 0.8333, 0.5, 0.4864], ["N", 0.0, 0.8333, 0.4864], ["N", 1.0, 0.3333, 0.4864], ["Ga", 0.1667, 0.6667, 0.4435], ["Ga", 0.3333, 1.0, 0.4435], ["Ga", 0.1667, 0.1667, 0.4435], ["Ga", 0.3333, 0.5, 0.4435], ["Ga", 0.5, 0.8333, 0.4435], ["Ga", 0.5, 0.3333, 0.4435], ["Ga", 0.6667, 0.6667, 0.4435], ["Ga", 0.8333, 1.0, 0.4435], ["Ga", 0.6667, 0.1667, 0.4435], ["Ga", 0.8333, 0.5, 0.4435], ["Ga", 0.0, 0.8333, 0.4435], ["Ga", 1.0, 0.3333, 0.4435], ["N", 0.0, 0.5, 0.4295], ["N", 0.1667, 0.8333, 0.4295], ["N", 0.0, 0.0, 0.4295], ["N", 0.1667, 0.3333, 0.4295], ["N", 0.3333, 0.6667, 0.4295], ["N", 0.3333, 0.1667, 0.4295], ["N", 0.5, 0.5, 0.4295], ["N", 0.6667, 0.8333, 0.4295], ["N", 0.5, 0.0, 0.4295], ["N", 0.6667, 0.3333, 0.4295], ["N", 0.8333, 0.6667, 0.4295], ["N", 0.8333, 0.1667, 0.4295], ["Ga", 0.0, 0.5, 0.3867], ["Ga", 0.1667, 0.8333, 0.3867], ["Ga", 0.0, 0.0, 0.3867], ["Ga", 0.1667, 0.3333, 0.3867], ["Ga", 0.3333, 0.6667, 0.3867], ["Ga", 0.3333, 0.1667, 0.3867], ["Ga", 0.5, 0.5, 0.3867], ["Ga", 0.6667, 0.8333, 0.3867], ["Ga", 0.5, 0.0, 0.3867], ["Ga", 0.6667, 0.3333, 0.3867], ["Ga", 0.8333, 0.6667, 0.3867], ["Ga", 0.8333, 0.1667, 0.3867], ["N", 0.1667, 0.6667, 0.3727], ["N", 0.3333, 1.0, 0.3727], ["N", 0.1667, 0.1667, 0.3727], ["N", 0.3333, 0.5, 0.3727], ["N", 0.5, 0.8333, 0.3727], ["N", 0.5, 0.3333, 0.3727], ["N", 0.6667, 0.6667, 0.3727], ["N", 0.8333, 1.0, 0.3727], ["N", 0.6667, 0.1667, 0.3727], ["N", 0.8333, 0.5, 0.3727], ["N", 0.0, 0.8333, 0.3727], ["N", 1.0, 0.3333, 0.3727], ["H", 0.3333, 1.0, 0.3504], ["H", 0.1667, 0.1667, 0.3504], ["H", 0.3333, 0.5, 0.3504], ["H", 0.5, 0.8333, 0.3504], ["H", 0.6667, 0.6667, 0.3504], ["H", 0.6667, 0.1667, 0.3504], ["H", 0.8333, 0.5, 0.3504], ["H", 0.0, 0.8333, 0.3504], ["H", 1.0, 0.3333, 0.3504], ["Ga", 0.0014, 0.4968, 0.0022], ["Ga", 0.171, 0.8453, 0.0014], ["Ga", 0.0033, 0.0023, 0.9982], ["Ga", 0.1693, 0.3308, 0.998], ["Ga", 0.3395, 0.675, 0.9986], ["Ga", 0.3453, 0.1691, 0.0007], ["Ga", 0.5054, 0.504, 0.0065], ["Ga", 0.6685, 0.8369, 0.9998], ["Ga", 0.5086, 0.0063, 0.003], ["Ga", 0.6762, 0.342, 0.9999], ["Ga", 0.844, 0.6699, 0.9963], ["Ga", 0.8363, 0.1665, 0.9993], ["N", 0.172, 0.6717, 0.013], ["N", 0.3407, 0.0032, 0.0156], ["N", 0.1747, 0.1677, 0.0133], ["N", 0.3365, 0.5055, 0.0122], ["N", 0.5021, 0.8345, 0.0147], ["N", 0.5074, 0.339, 0.0149], ["N", 0.6746, 0.6704, 0.0129], ["N", 0.8361, 0.9998, 0.014], ["N", 0.6743, 0.175, 0.0149], ["N", 0.84, 0.5064, 0.0144], ["N", 0.0012, 0.8363, 0.0142], ["N", 0.0061, 0.3329, 0.0144], ["Ga", 0.1676, 0.6678, 0.0564], ["Ga", 0.3339, 0.0002, 0.0576], ["Ga", 0.1669, 0.1661, 0.056], ["Ga", 0.3314, 0.5003, 0.0567], ["Ga", 0.5001, 0.8331, 0.0571], ["Ga", 0.5009, 0.3324, 0.0577], ["Ga", 0.6705, 0.6693, 0.0567], ["Ga", 0.8344, 0.0005, 0.0563], ["Ga", 0.6688, 0.1685, 0.057], ["Ga", 0.8339, 0.5015, 0.0567], ["Ga", 0.9992, 0.8337, 0.0563], ["Ga", 0.0003, 0.3323, 0.0567], ["N", 0.0, 0.5, 0.0708], ["N", 0.1667, 0.8333, 0.0708], ["N", 0.0, 0.0, 0.0708], ["N", 0.1667, 0.3333, 0.0708], ["N", 0.3333, 0.6667, 0.0708], ["N", 0.3333, 0.1667, 0.0708], ["N", 0.5, 0.5, 0.0708], ["N", 0.6667, 0.8333, 0.0708], ["N", 0.5, 0.0, 0.0708], ["N", 0.6667, 0.3333, 0.0708], ["N", 0.8333, 0.6667, 0.0708], ["N", 0.8333, 0.1667, 0.0708], ["Ga", 0.0, 0.5, 0.1137], ["Ga", 0.1667, 0.8333, 0.1137], ["Ga", 0.0, 0.0, 0.1137], ["Ga", 0.1667, 0.3333, 0.1137], ["Ga", 0.3333, 0.6667, 0.1137], ["Ga", 0.3333, 0.1667, 0.1137], ["Ga", 0.5, 0.5, 0.1137], ["Ga", 0.6667, 0.8333, 0.1137], ["Ga", 0.5, 0.0, 0.1137], ["Ga", 0.6667, 0.3333, 0.1137], ["Ga", 0.8333, 0.6667, 0.1137], ["Ga", 0.8333, 0.1667, 0.1137], ["N", 0.1667, 0.6667, 0.1277], ["N", 0.3333, 1.0, 0.1277], ["N", 0.1667, 0.1667, 0.1277], ["N", 0.3333, 0.5, 0.1277], ["N", 0.5, 0.8333, 0.1277], ["N", 0.5, 0.3333, 0.1277], ["N", 0.6667, 0.6667, 0.1277], ["N", 0.8333, 1.0, 0.1277], ["N", 0.6667, 0.1667, 0.1277], ["N", 0.8333, 0.5, 0.1277], ["N", 0.0, 0.8333, 0.1277], ["N", 1.0, 0.3333, 0.1277], ["Ga", 0.1667, 0.6667, 0.1705], ["Ga", 0.3333, 1.0, 0.1705], ["Ga", 0.1667, 0.1667, 0.1705], ["Ga", 0.3333, 0.5, 0.1705], ["Ga", 0.5, 0.8333, 0.1705], ["Ga", 0.5, 0.3333, 0.1705], ["Ga", 0.6667, 0.6667, 0.1705], ["Ga", 0.8333, 1.0, 0.1705], ["Ga", 0.6667, 0.1667, 0.1705], ["Ga", 0.8333, 0.5, 0.1705], ["Ga", 0.0, 0.8333, 0.1705], ["Ga", 1.0, 0.3333, 0.1705], ["N", 0.0, 0.5, 0.1845], ["N", 0.1667, 0.8333, 0.1845], ["N", 0.0, 0.0, 0.1845], ["N", 0.1667, 0.3333, 0.1845], ["N", 0.3333, 0.6667, 0.1845], ["N", 0.3333, 0.1667, 0.1845], ["N", 0.5, 0.5, 0.1845], ["N", 0.6667, 0.8333, 0.1845], ["N", 0.5, 0.0, 0.1845], ["N", 0.6667, 0.3333, 0.1845], ["N", 0.8333, 0.6667, 0.1845], ["N", 0.8333, 0.1667, 0.1845], ["Ga", 0.0, 0.5, 0.2274], ["Ga", 0.1667, 0.8333, 0.2274], ["Ga", 0.0, 0.0, 0.2274], ["Ga", 0.1667, 0.3333, 0.2274], ["Ga", 0.3333, 0.6667, 0.2274], ["Ga", 0.3333, 0.1667, 0.2274], ["Ga", 0.5, 0.5, 0.2274], ["Ga", 0.6667, 0.8333, 0.2274], ["Ga", 0.5, 0.0, 0.2274], ["Ga", 0.6667, 0.3333, 0.2274], ["Ga", 0.8333, 0.6667, 0.2274], ["Ga", 0.8333, 0.1667, 0.2274], ["N", 0.1667, 0.6667, 0.2414], ["N", 0.3333, 1.0, 0.2414], ["N", 0.1667, 0.1667, 0.2414], ["N", 0.3333, 0.5, 0.2414], ["N", 0.5, 0.8333, 0.2414], ["N", 0.5, 0.3333, 0.2414], ["N", 0.6667, 0.6667, 0.2414], ["N", 0.8333, 1.0, 0.2414], ["N", 0.6667, 0.1667, 0.2414], ["N", 0.8333, 0.5, 0.2414], ["N", 0.0, 0.8333, 0.2414], ["N", 1.0, 0.3333, 0.2414], ["H", 0.3333, 1.0, 0.2637], ["H", 0.1667, 0.1667, 0.2637], ["H", 0.3333, 0.5, 0.2637], ["H", 0.5, 0.8333, 0.2637], ["H", 0.6667, 0.6667, 0.2637], ["H", 0.6667, 0.1667, 0.2637], ["H", 0.8333, 0.5, 0.2637], ["H", 0.0, 0.8333, 0.2637], ["H", 1.0, 0.3333, 0.2637], ["Hf", 0.4295, 0.9901, 0.7305], ["O", 0.4521, 0.6737, 0.7079], ["O", 0.4355, 0.5859, 0.7789], ["La", 0.7388, 0.0785, 0.874], ["O", 0.606, 0.1784, 0.8528], ["Hf", 0.7492, 0.0365, 0.7338], ["O", 0.3766, 0.6519, 0.8609], ["O", 0.1733, 0.8564, 0.9613], ["O", 0.0673, 0.4675, 0.7638], ["Hf", 0.2159, 0.9942, 0.6782], ["O", 0.5545, 0.5869, 0.8308], ["O", 0.1962, 0.0512, 0.8784], ["La", 0.4707, 0.4893, 0.8796], ["O", 0.3392, 0.9514, 0.8446], ["O", 0.7275, 0.4088, 0.7085], ["O", 0.7822, 0.1956, 0.8111], ["O", 0.2948, 0.8612, 0.6994], ["O", 0.9355, 0.1036, 0.837], ["O", 0.9552, 0.3965, 0.8538], ["O", 0.2335, 0.6431, 0.8104], ["O", 0.4141, 0.2806, 0.8517], ["La", 0.0907, 0.6244, 0.6877], ["O", 0.9587, 0.4708, 0.6547], ["O", 0.6367, 0.821, 0.9604], ["Hf", 0.0758, 0.3207, 0.7377], ["O", 0.3906, 0.171, 0.9621], ["O", 0.6212, 0.1122, 0.7562], ["O", 0.8553, 0.6747, 0.9563], ["O", 0.6254, 0.3334, 0.8016], ["O", 0.1693, 0.4864, 0.7095], ["Hf", 0.1293, 0.1916, 0.8628], ["La", 0.8137, 0.8452, 0.9292], ["Hf", 0.1487, 0.694, 0.7753], ["N", 0.4677, 0.0045, 0.9071], ["Hf", 0.4511, 0.6908, 0.8195], ["O", 0.0085, 0.0031, 0.9583], ["La", 0.524, 0.0667, 0.8031], ["O", 0.165, 0.3338, 0.6541], ["O", 0.9232, 0.9177, 0.7909], ["Hf", 0.146, 0.6842, 0.9453], ["N", 0.0127, 0.9921, 0.659], ["Hf", 0.5493, 0.636, 0.7423], ["O", 0.2349, 0.3223, 0.8961], ["Hf", 0.8109, 0.018, 0.8025], ["O", 0.3589, 0.1473, 0.7711], ["O", 0.1465, 0.8238, 0.6537], ["Hf", 0.8064, 0.8326, 0.6737], ["O", 0.0151, 0.5022, 0.9619], ["Hf", 0.0106, 0.1652, 0.677], ["N", 0.5859, 0.988, 0.7069], ["Hf", 0.4287, 0.1258, 0.8752], ["O", 0.5036, 0.9978, 0.6525], ["La", 0.1527, 0.6254, 0.8603], ["O", 0.0059, 0.7511, 0.8522], ["N", 0.6107, 0.8957, 0.8179], ["O", 0.6881, 0.8515, 0.7532], ["O", 0.7502, 0.2587, 0.9109], ["Hf", 0.1559, 0.9293, 0.8398], ["Hf", 0.3257, 0.2448, 0.7311], ["La", 0.7893, 0.5061, 0.9159], ["Hf", 0.7687, 0.3637, 0.8351], ["O", 0.4785, 0.4903, 0.6567], ["O", 0.3342, 0.8429, 0.7618], ["Hf", 0.1442, 0.0469, 0.7787], ["La", 0.7986, 0.6638, 0.821], ["O", 0.6844, 0.3591, 0.9602], ["O", 0.639, 0.3566, 0.6524], ["O", 0.8463, 0.163, 0.9604], ["O", 0.067, 0.6246, 0.9069], ["O", 0.2173, 0.3624, 0.836], ["La", 0.0418, 0.3534, 0.8087], ["O", 0.7202, 0.6844, 0.7069], ["N", 0.1811, 0.2563, 0.7066], ["O", 0.7998, 0.6562, 0.6557], ["O", 0.7382, 0.4939, 0.8587], ["N", 0.647, 0.8308, 0.655], ["O", 0.3141, 0.6476, 0.657], ["O", 0.5422, 0.0191, 0.9633], ["La", 0.4132, 0.3578, 0.8056], ["O", 0.3863, 0.1267, 0.709], ["La", 0.893, 0.8029, 0.7431], ["O", 0.1977, 0.2615, 0.7667], ["Hf", 0.3219, 0.4715, 0.6861], ["O", 0.9661, 0.1192, 0.8949], ["O", 0.6734, 0.6215, 0.9069], ["La", 0.7786, 0.4236, 0.7589], ["O", 0.7075, 0.5999, 0.7667], ["O", 0.9047, 0.5256, 0.8051], ["O", 0.8579, 0.1617, 0.6522], ["O", 0.9021, 0.2288, 0.7114], ["Hf", 0.639, 0.493, 0.6829], ["Hf", 0.4832, 0.8319, 0.676], ["O", 0.6525, 0.8919, 0.9046], ["La", 0.9899, 0.3024, 0.9287], ["O", 0.3358, 0.7051, 0.9547], ["Hf", 0.5637, 0.1818, 0.9364], ["O", 0.1788, 0.3223, 0.9585], ["O", 0.4893, 0.2725, 0.9079], ["O", 0.1341, 0.8601, 0.7954], ["O", 0.9113, 0.1512, 0.7662], ["N", 0.4681, 0.441, 0.7175], ["O", 0.8665, 0.9782, 0.7068], ["Hf", 0.5107, 0.8746, 0.9334], ["O", 0.1712, 0.1041, 0.8219], ["La", 0.7072, 0.2189, 0.6765], ["La", 0.2143, 0.153, 0.9329], ["O", 0.0037, 0.6615, 0.7435], ["O", 0.1237, 0.997, 0.7362], ["O", 0.322, 0.1372, 0.6519]]}, "definitions": "The barrier for holes is the channel's valence edge less the insulator's, and that for electrons is the insulator's conduction edge less the channel's. By our own rule, the glass's valence edge passes over one filled level for every 20 anions, which in oxides usually puts it 0.2 to 0.7 eV under the highest, and with nitrogen can put it further. Its conduction edge passes over up to as many empty levels that are spread over fewer than ten atoms.", "run_times": ["r²SCAN and HSE06 on the channel's crystal (4 atoms): 11 s on 16 vCPUs (Intel Xeon).", "melt, quench and vibrations of the glass with PET-MAD, 6 runs (95 atoms): 2,082 to 2,188 s each on 4 vCPUs (AMD EPYC).", "r²SCAN relaxation of the glass in the DFT code, 6 runs (95 atoms): 188 to 1,425 s each on 16 vCPUs (AMD EPYC, Intel Xeon).", "levels of the glass in the DFT code, once with HSE06 and twice with dielectric-dependent PBE0, 6 runs (95 atoms): 432 to 1,003 s each on 16 vCPUs (AMD EPYC, Intel Xeon).", "melt and quench of the insulator on the channel with PET-MAD, 10 runs (277 atoms): 626 to 1,708 s each on 16 vCPUs (AMD EPYC, Intel Xeon).", "r²SCAN relaxation of the stack in the DFT code, 10 runs (367 atoms): 410 to 1,575 s each on 16 vCPUs (AMD EPYC, Intel Xeon)."]}